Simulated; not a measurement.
{"property": "formation energy and charge levels of a defect in a 2D semiconductor or insulator", "host": "monolayer ZrS₂ (1T)", "formula": "ZrS2", "defect": "Mo on a site of Zr", "symbol": "Mo_Zr", "series": ["Atoms on a site of Zr, in monolayer ZrS₂, with what is put in changing", "Monolayers with Mo on the site of a cation, with the host changing"], "method": "Plane-wave PAW DFT in our DFT code, on a free-standing monolayer that repeats only in its plane, with no symmetry and no vibrations. r²SCAN+rVV10 made 60 rough relaxations in a cell of 36 sites at one k-point, from different sites, remade bonds, random moves and net spins, and from the lowest neutral shapes among 120 relaxations in the learned potential PET-MAD and in another. r²SCAN+rVV10 relaxed the lowest few at each charge in the main cell of 108 sites at Γ, and HSE06, which has no dispersion here, relaxed the lowest few of those, and each charge's shape at the next. r²SCAN+rVV10 also tried HSE06's lowest. rev-vdW-DF2 relaxed only r²SCAN+rVV10's lowest, or failing that HSE06's. Each of these three functionals has its own lattice, which is held. Forces were brought under 0.025 eV/Å. The charges from −2 to +2 were tried. The screened hybrid is a single point on HSE06's structure. It is r²SCAN with a share of exact exchange that follows the sheet's calculated screening, from 9% at short range to 100% at long range. Spin–orbit coupling is only in the values that name it, which are single points with any moment along the normal. Each listed charge's lowest state in the main cell was tested by our DFT code's search for lower electronic states. A charged cell is corrected to a lone defect by our own form of the dielectric-slab correction (after Komsa and others, Phys. Rev. X 4, 031044), with r²SCAN+rVV10's static polarisabilities and the far atoms' potentials.", "lab_check_and_known_error": "This kind missed its lab check for levels, sites and ionisation energies, and passed it for the type of doping. The levels were measured by tunnelling in Mo and W dichalcogenides on substrates, while these sheets are free, and are themselves uncertain by 0.1 to 0.35 eV. With spin–orbit shifts added, HSE06's one-electron levels missed 21 measured depths by 0.30 eV on average (14% of the gap, against a mark of 10%), mostly by being shallower, and ordered 87% of clearly different pairs rightly. Its charge transition levels missed 12 by 0.29 eV (15%), the screened hybrid's by 0.27 (14%), and both ordered only 55% rightly. HSE06 had the measured type of doping in 24 of 26 cases, and the site, shape or spin in 10 of 14, some of them measured on thicker crystals, and two hosts' ionisation energies missed by 3% on average. Before doubtful measurements were set aside those were 25 of 29, 10 of 15 and, for three hosts, 6%. No formation energy was checked against a measurement. In r²SCAN+rVV10, and mostly in Mo and W dichalcogenides, a cell about twice as large moved formation energies and levels by 0.02 eV on average (under 1% of the mean energy or gap), though a shallow carrier's can move by 0.2. In that functional VASP repeated 49 formation energies to 0.02 eV on average (0.7% of their mean size), and 99 levels to under 0.01 eV (0.3% of the gap). In 59 cases from across this kind, a search with three times the starts found an HSE06 state that was over 0.1 eV lower (4% of a typical gap) at 10 of 195 charges, by up to 0.85 eV, though at none in a Mo or W dichalcogenide.", "definitions": "A defect counts as named while its guests stay near their sites and no other atom leaves its own by most of a bond. Other defects of the same atoms, such as swaps, weren't searched in full. Charge transition levels are thermodynamic, between the lowest shapes and spins found at each charge, and include the weakly screened energy of charging a sheet in vacuum. Of the band gaps, only the screened hybrid's and G₀W₀'s have that energy too, so a level just beyond another method's edge (a negative depth) can be inside a free sheet's gap. The screened hybrid's depths can be a few tenths of an eV too large, as its gap is mostly wider than G₀W₀'s and lacks spin–orbit coupling. A substrate or a dielectric would narrow the gap, and make donors and acceptors shallower. A carrier spreads over the cell if its mean weight on the outer half of the atoms is over 60% of that on all. A charge that is only such a carrier isn't counted, and a method that doesn't hold a charge has no value for its levels. A defect that is positive at mid-gap acts as a donor, and one that is negative as an acceptor, while a neutral one may still be a deep trap. There two charges are given where a level lies within 0.1 eV, and a neutral defect's spread carrier counts as given up. The screening length is 2π times the in-plane polarisability. One-electron levels are Kohn–Sham eigenvalues above that method's valence band, aligned by the far atoms with no charge correction. They're among the ten bands on either side of the last filled one, less those that spread over the cell. Without spin or spin–orbit coupling each holds two electrons. HSE06's solid reservoirs have r²SCAN+rVV10's cells, which are scaled to its own minimum unless they hold layers, chains or molecules. In a limit that is rich in one of the host's elements, the monolayer sets the other's, and no further compound is considered. A method in which the monolayer is unstable against its elements has no such limits. Heights count from the bent sheet, and nearest atoms are in Å from the defect's middle, with z along the normal. Moments are Hirshfeld's. A small v is a vacancy.", "notes": ["At the charge -2, HSE06 didn't hold a further electron at the defect.", "In HSE06 the charge +2 is stable over less than 0.15 eV, which is within the method's error."], "host_values": {"lattice_constants_Å": {"HSE06": [3.678], "r²SCAN+rVV10": [3.678], "rev-vdW-DF2": [3.664]}, "bonds_in_HSE06_Å": {"Zr–S": [2.56]}, "band_gap_eV": {"HSE06": 2.05, "screened hybrid": 2.86, "r²SCAN+rVV10": 1.54, "rev-vdW-DF2": 1.14, "r²SCAN+rVV10 with spin–orbit coupling": 1.49, "G₀W₀ from r²SCAN, on HSE06's structure": 2.77}, "valence_band_from_the_vacuum_eV": {"HSE06": -7.11, "screened hybrid": -7.51, "r²SCAN+rVV10": -6.8, "rev-vdW-DF2": -6.59, "r²SCAN+rVV10 with spin–orbit coupling": -6.76}, "static_screening_length_in_r²SCAN+rVV10_Å": 122.3, "carriers_trapped_by_the_perfect_sheet": {"about": "In the same cells and methods, the sheet with no defect was searched for a pair of holes or of electrons that traps itself, from joined atoms and broken bonds, and in HSE06 for a single carrier, from a few distortions. A positive depth means that they are lower trapped than in the band, and a negative one that the state is metastable. No barrier to trapping was calculated, and none of this was checked against a measurement.", "states": [{"carriers": "two holes", "structure_in_HSE06": "Of the host's atoms, these have drawn together: S–S from 3.68 to 2.08 Å. Of the host's atoms, these have drawn apart: S–Zr from 2.56 to 3.67 Å (×2). The sheet bends by 0.3 Å across the cell.", "transition": "(+2/0)", "above_the_valence_band_eV": {"HSE06": -0.04, "screened hybrid": 0.24, "r²SCAN+rVV10": -0.44}}]}, "formation_energy_eV_per_formula_unit": {"HSE06": -5.29, "r²SCAN+rVV10": -5.19, "rev-vdW-DF2": -4.7}}, "formation_energy_when_neutral_eV": {"from bcc Mo and hcp Zr": {"HSE06": 4.03, "r²SCAN+rVV10": 4.11, "rev-vdW-DF2": 3.95}, "on the two limits": "They are lower bounds, since a guest's own compounds with the host's elements may form first, which can raise them by several eV.", "Zr-rich, with Mo from bcc Mo": {"HSE06": 4.03, "r²SCAN+rVV10": 4.11, "rev-vdW-DF2": 3.95}, "S-rich, with Mo from bcc Mo": {"HSE06": -1.27, "r²SCAN+rVV10": -1.08, "rev-vdW-DF2": -0.75}}, "charge_with_the_Fermi_level_at_mid_gap": {"HSE06": "0 or -1", "screened hybrid": "0 or -1", "r²SCAN+rVV10": "0 or -1", "rev-vdW-DF2": "0"}, "charges_stable_within_the_gap": {"HSE06": [2, 1, 0, -1], "screened hybrid": [2, 1, 0, -1]}, "charge_transition_levels": [{"transition": "(+2/+1)", "from_the_vacuum_eV": {"HSE06": -7.03, "screened hybrid": -7.01, "r²SCAN+rVV10": -6.82, "rev-vdW-DF2": -6.63, "r²SCAN+rVV10 with spin–orbit coupling": -6.82}, "above_the_valence_band_eV": {"HSE06": 0.08, "screened hybrid": 0.5, "r²SCAN+rVV10": -0.02, "rev-vdW-DF2": -0.03, "r²SCAN+rVV10 with spin–orbit coupling": -0.06}, "below_the_conduction_band_eV": {"HSE06": 1.97, "screened hybrid": 2.36, "r²SCAN+rVV10": 1.56, "rev-vdW-DF2": 1.17, "r²SCAN+rVV10 with spin–orbit coupling": 1.56}, "notes_on_the_results": {"caution": ["In HSE06 the perfect sheet's own level for trapped holes is deeper than this one or within 0.2 eV of it, so in this step the defect holds them little better, if at all."]}}, {"transition": "(+1/0)", "from_the_vacuum_eV": {"HSE06": -6.6, "screened hybrid": -6.61, "r²SCAN+rVV10": -6.47, "rev-vdW-DF2": -6.28, "r²SCAN+rVV10 with spin–orbit coupling": -6.47}, "above_the_valence_band_eV": {"HSE06": 0.51, "screened hybrid": 0.9, "r²SCAN+rVV10": 0.33, "rev-vdW-DF2": 0.31, "r²SCAN+rVV10 with spin–orbit coupling": 0.29}, "below_the_conduction_band_eV": {"HSE06": 1.55, "screened hybrid": 1.96, "r²SCAN+rVV10": 1.2, "rev-vdW-DF2": 0.82, "r²SCAN+rVV10 with spin–orbit coupling": 1.2}}, {"transition": "(0/-1)", "from_the_vacuum_eV": {"HSE06": -6.06, "screened hybrid": -6.1, "r²SCAN+rVV10": -5.98, "rev-vdW-DF2": -5.88, "r²SCAN+rVV10 with spin–orbit coupling": -5.98}, "above_the_valence_band_eV": {"HSE06": 1.05, "screened hybrid": 1.41, "r²SCAN+rVV10": 0.82, "rev-vdW-DF2": 0.72, "r²SCAN+rVV10 with spin–orbit coupling": 0.78}, "below_the_conduction_band_eV": {"HSE06": 1.01, "screened hybrid": 1.45, "r²SCAN+rVV10": 0.72, "rev-vdW-DF2": 0.42, "r²SCAN+rVV10 with spin–orbit coupling": 0.71}}], "agreement_of_the_methods": "HSE06, r²SCAN+rVV10 and rev-vdW-DF2 agree on the sign of the formation energy from the elements, and span 0.16 eV, or 4% of the largest. HSE06, screened hybrid, r²SCAN+rVV10 and rev-vdW-DF2 agree on its charge at mid-gap, though a level lies close to there. From the vacuum, the 4 functionals' (+2/+1) levels span 0.40 eV, or 19% of HSE06's gap. From the vacuum, the 4 functionals' (+1/0) levels span 0.33 eV, or 16% of HSE06's gap. From the vacuum, the 4 functionals' (0/-1) levels span 0.22 eV, or 11% of HSE06's gap.", "states": [{"charge": 2, "method": "HSE06", "net_spin_μB": 0, "structure": "One Mo lies 0.47 Å along the normal from a site of Zr, with 6 S at 2.24 (×3) and 2.59 (×3) Å and 6 Zr at 3.79 Å.", "Bader_charges_e": ["Mo +1.77"], "one_electron_levels_in_the_gap_eV": {"HSE06": ["1.36 (×2): empty, 47% on Mo, 41% on S, 12% on Zr", "1.50: empty, 45% on S, 42% on Mo, 13% on Zr"], "r²SCAN+rVV10 with spin–orbit coupling": ["0.77 (×4): empty", "0.91 (×2): empty"]}, "charge_correction_eV": 1.77, "nearest_atoms": ["Mo 0.00 0.00 0.41", "S 1.74 -1.01 1.38", "S 0.00 2.02 1.38", "S -1.75 -1.01 1.38", "S 1.63 0.94 -1.35", "S 0.00 -1.89 -1.36", "S -1.64 0.94 -1.36", "Zr -1.82 -3.27 -0.21", "Zr -3.74 0.07 -0.21", "Zr 1.92 3.20 -0.20", "Zr 3.74 0.07 -0.20", "Zr -1.93 3.21 -0.21", "Zr 1.81 -3.28 -0.21"]}, {"charge": 1, "method": "HSE06", "net_spin_μB": 1, "structure": "One Mo lies 0.27 Å along the normal and 0.24 Å sideways from a site of Zr, with 6 S at 2.20, 2.44 (×4) and 2.78 Å and 6 Zr at 3.60 (×2), 3.67 (×2) and 3.86 (×2) Å.", "largest_moments_μB": ["Mo 0.86", "S -0.06"], "Bader_charges_e": ["Mo +1.69"], "one_electron_levels_in_the_gap_eV": {"HSE06": ["0.01: up, filled, 63% on S, 29% on Mo, 8% on Zr", "1.48 (×2): up, empty, 44% on Mo, 42% on S, 15% on Zr", "1.80 (×2): down, empty, 38% on S, 38% on Mo, 24% on Zr", "2.00: down, empty, 45% on Zr, 38% on S, 17% on Mo"], "r²SCAN+rVV10 with spin–orbit coupling": ["0.24: filled", "0.83 (×2): empty", "1.15: empty", "1.18: empty", "1.42: empty"]}, "charge_correction_eV": 0.44, "nearest_atoms": ["Mo 0.00 0.00 0.25", "S -1.58 -0.91 1.48", "S 0.20 -1.82 -1.37", "S -1.47 1.08 -1.37", "S 1.96 -0.87 1.38", "S 0.23 2.13 1.39", "S 1.93 1.11 -1.42", "Zr -1.62 -3.18 -0.18", "Zr -3.57 0.18 -0.18", "Zr 2.05 3.24 -0.12", "Zr 3.84 0.16 -0.12", "Zr -1.62 3.29 0.00", "Zr 2.04 -3.05 0.00"], "next_states_found": [{"higher_by_eV": {"HSE06": 0.1}, "net_spin_μB": 1, "structure": "One Mo lies on a site of Zr, with 6 S at 2.41 (×2) and 2.44 (×4) Å and 6 Zr at 3.66 (×3) and 3.68 (×3) Å."}]}, {"charge": 0, "method": "HSE06", "net_spin_μB": 2, "structure": "One Mo lies on a site of Zr, with 6 S at 2.46 (×4) and 2.52 (×2) Å and 6 Zr at 3.63 (×4) and 3.65 (×2) Å.", "largest_moments_μB": ["Mo 1.57", "S 0.07", "S 0.07"], "Bader_charges_e": ["Mo +1.62"], "one_electron_levels_in_the_gap_eV": {"HSE06": ["0.03: up, filled, 46% on S, 45% on Mo, 9% on Zr", "0.11: up, filled, 51% on S, 40% on Mo, 9% on Zr", "1.42: up, empty, 50% on Mo, 35% on S, 14% on Zr", "1.94: down, empty, 38% on Zr, 37% on S, 25% on Mo"], "r²SCAN+rVV10 with spin–orbit coupling": ["0.25: filled", "0.31: filled", "0.76: empty", "1.33: empty"]}, "nearest_atoms": ["Mo 0.00 0.00 0.00", "S 1.74 1.03 -1.39", "S 1.74 -1.02 1.40", "S -1.75 -1.02 1.39", "S -1.75 1.03 -1.39", "S -0.01 2.04 1.47", "S -0.01 -2.04 -1.47", "Zr 1.80 -3.15 -0.07", "Zr -1.81 3.14 0.07", "Zr 1.79 3.15 0.07", "Zr -1.81 -3.14 -0.07", "Zr 3.64 0.00 0.00", "Zr -3.65 0.00 0.00"]}, {"charge": -1, "method": "HSE06", "net_spin_μB": 3, "structure": "One Mo lies on a site of Zr, with 6 S at 2.53 Å and 6 Zr at 3.59 Å.", "largest_moments_μB": ["Mo 2.27", "S 0.07", "S 0.07", "S 0.07", "S 0.07", "S 0.07", "S 0.07"], "Bader_charges_e": ["Mo +1.42"], "one_electron_levels_in_the_gap_eV": {"HSE06": ["0.36 (×2): up, filled, 50% on Mo, 40% on S, 10% on Zr", "0.38: up, filled, 46% on Mo, 44% on S, 10% on Zr"], "r²SCAN+rVV10 with spin–orbit coupling": ["0.48 (×2): filled", "0.52: filled"]}, "charge_correction_eV": 0.44, "nearest_atoms": ["Mo 0.00 0.00 0.00", "S 1.80 1.04 -1.44", "S -1.80 1.04 -1.44", "S -0.01 -2.07 -1.45", "S 1.79 -1.04 1.45", "S -1.80 -1.03 1.45", "S 0.00 2.08 1.45", "Zr 1.79 -3.11 0.00", "Zr 3.59 0.00 0.01", "Zr -1.80 -3.10 0.01", "Zr -1.79 3.11 0.01", "Zr 1.79 3.11 0.00", "Zr -3.59 0.00 0.00"]}], "run_times": ["r²SCAN+rVV10 single point in our DFT code (36 atoms): 11 s on 4 vCPUs (AMD EPYC).", "r²SCAN+rVV10 rough relaxations of the search, up to eight in turn, in our DFT code, 16 runs (36 atoms): 28 to 823 s each on 4 vCPUs (AMD EPYC, Intel Xeon).", "relaxations with a learned potential, and not DFT (36 atoms): 7 s on one shared H100.", "relaxations with the learned potential PET-MAD, and not DFT (36 atoms): 89 s on 16 vCPUs (AMD EPYC).", "r²SCAN+rVV10 single point in our DFT code, 6 runs (108 atoms): 29 to 195 s each on 16 vCPUs (AMD EPYC, Intel Xeon).", "r²SCAN+rVV10 relaxation in our DFT code, 6 runs (108 atoms): 97 to 240 s each on 16 vCPUs (AMD EPYC, Intel Xeon).", "HSE06 single point in our DFT code (108 atoms): 15 s on one H200.", "HSE06 relaxation in our DFT code, 6 runs (108 atoms): 13 to 27 s each on one H200.", "HSE06 relaxation in our DFT code, 3 runs (108 atoms): 248 to 643 s each on 16 vCPUs (AMD EPYC, Intel Xeon).", "HSE06 search for a lower electronic state in our DFT code, 3 runs (108 atoms): 23 to 37 s each on one H200.", "r²SCAN+rVV10 search for a lower electronic state in our DFT code, 4 runs (108 atoms): 131 to 232 s each on 16 vCPUs (AMD EPYC).", "screened hybrid single point in our DFT code (108 atoms): 24 s on one H100.", "screened hybrid single point with a search for a lower electronic state in our DFT code, 4 runs (108 atoms): 37 to 104 s each on one H200.", "rev-vdW-DF2 single point in our DFT code (108 atoms): 21 s on 16 vCPUs (AMD EPYC).", "rev-vdW-DF2 relaxation with a search for a lower electronic state in our DFT code, 4 runs (108 atoms): 115 to 216 s each on 16 vCPUs (AMD EPYC, Intel Xeon).", "r²SCAN+rVV10 spin–orbit single point in our DFT code (108 atoms): 16 s on one H200.", "r²SCAN+rVV10 spin–orbit single point with a search for a lower electronic state in our DFT code, 4 runs (108 atoms): 21 to 28 s each on one H200.", "HSE06 search for a lower electronic state in our DFT code (108 atoms): 48 s on one H100."]}